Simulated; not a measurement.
{"formula": "Cu2Al2TeS3", "space_group": "C2", "property": "point defect", "of": {"defect": "Al vacancy"}, "method": {"name": "HSE06 supercell at one k-point, with the atoms held where r²SCAN left them after a search in PBEsol, and corrected for its size", "program": "VASP 6.6.1, with our DFT code for the band gap and the permittivities, and pydefect 0.10.1 for the correction"}, "notes": ["Charges from +3 to −3 were calculated, in a supercell of 48 atoms whose images lie 10.2 Å apart. There, at one mean-value k-point, away from Γ, VASP relaxed 47 defect structures with PBEsol, and then, with r²SCAN, the best at each charge that the defect held. A relaxation stops, often at its first step in the second functional, once it is predicted to gain under 4 meV more in the first or 8 meV in the second, and that gain is counted. One that runs out of steps may have up to 50 meV left. The size correction (after Kumagai and Oba) uses a static permittivity of 8.5 to 9.1 by axis.", "The remaining notes are on the crystal's structure and ground state.", "r²SCAN puts Cu's and Ag's filled d levels too high, so such a compound's gap is typically 0.6 to 1.1 eV too narrow, and can close."], "caution": "Some of these results are doubtful; see the notes after them.", "structure": {"cell": {"a": 12.073, "b": 5.477, "c": 5.485, "beta": 116.09}, "sites": [["Cu", "4c", 0.1373, 0, 0.8612], ["Al", "4c", 0.1321, 0.5441, 0.4006], ["Te", "2a", 0, 0.2658, 0], ["S", "2b", 0, 0.7727, 0.5], ["S", "4c", 0.25, 0.2785, 0.7402]], "relaxed_in": "r²SCAN", "starting_structure": "a calculated one from the Open Quantum Materials Database"}, "values": {"host_band_gap_eV": 2.38, "stable_charges": [0, -1, -2, -3], "further_charges_may_be_stable": true, "transition_levels": [{"charges": "0/-1", "above_valence_band_eV": null, "below_conduction_band_eV": null}, {"charges": "-1/-2", "above_valence_band_eV": 1.08, "below_conduction_band_eV": 1.3}, {"charges": "-2/-3", "above_valence_band_eV": 1.63, "below_conduction_band_eV": 0.75}]}, "ground_state": {"method": "r²SCAN", "program": "our DFT code", "energy_above_hull_meV_per_atom": 46, "magnetic_order": "none"}, "notes_on_the_results": {"notes": ["VASP then ran HSE06 on five of the defect's structures and on the perfect cell, with the atoms held. Those are the states that were stable in r²SCAN or might become so, and the hybrid hasn't tested any other charge. The valence-band top is the perfect cell's highest level, moved by r²SCAN's step from its k-point to the true top, and the gap of 2.4 eV is HSE06's by our DFT code. These values leave out spin–orbit coupling, which hardly changes the ground state's gap.", "A carrier is widely spread in the hybrid. In so small a cell its exchange with itself and the size correction then make its level too deep, so that isn't settled. In our tests such acceptors came out 0.15 to 0.35 eV deeper than measured.", "As the Fermi level rises through the gap, the defect's charge goes from 0 to −1, then −2, then −3. (0/−1) isn't settled, and came out 0.60 eV above the valence-band top and 1.78 eV below the conduction-band bottom. (−1/−2) lies 1.08 eV above the valence-band top and 1.30 eV below the conduction-band bottom. (−2/−3) lies 1.63 eV above the valence-band top and 0.75 eV below the conduction-band bottom. No positive state was found to be stable in the gap (though the crossing (+1/0) lies only 0.03 eV inside the valence band).", "Counting from the valence-band top, the study from r²SCAN's energies, in the same gap, has (0/−1) at 0.33 eV; (−1/−3) at 1.47 eV.", "At a charge of −3, its 3 nearest S (at first 2.29 Å away) move about 0.05 Å outwards, and its nearest Te (at first 2.57 Å away) moves about 0.3 Å inwards. At a charge of −2, with one unpaired electron and 37% of the atoms' spin on one Te, its 3 nearest S (at first 2.29 Å away) move about 0.05 Å outwards, and its nearest Te (at first 2.57 Å away) moves about 0.3 Å inwards. At a charge of −1, its 3 nearest S (at first 2.29 Å away) move by up to 0.1 Å outwards and 0.3 Å inwards, and its nearest Te (at first 2.57 Å away) moves about 0.6 Å inwards, and one S and one Te have formed a bond of 2.62 Å. At a charge of 0, with one unpaired electron and 66% of the atoms' spin on one S, two Cu and one Te, its 3 nearest S (at first 2.29 Å away) move by up to 0.2 Å outwards and 0.3 Å inwards, and its nearest Te (at first 2.57 Å away) moves about 0.6 Å inwards, and one S and one Te have formed a bond of 2.60 Å.", "At a charge of 0 a carrier has a wide orbital, which in so small a cell gains up to 0.13 eV too much by exchange with itself, so it may be bound that much less.", "At a charge of +1 at least one starting structure didn't settle, or rearranged the whole cell, and is left out. At a charge of −1 or above, the vacancy's holes can bond the anions around it in many ways. So further starting structures brought those anions together, or moved one towards the empty site. The most promising new structures, if any, were also relaxed in r²SCAN, and count where it finds them clearly lower. A still lower one isn't ruled out.", "The study in r²SCAN has these doubts, which the hybrid hasn't tested. With the Fermi level at the conduction-band bottom, Cu on Al's site and a distant vacancy of Cu together cost 1.7 eV less, so there this vacancy may turn into such a pair."], "on_the_method": {"known_error": "This sort of defect wasn't checked systematically, but donors' levels deeper than 0.1 eV were 0.3 eV from measured ones on average, and anion vacancies' 0.5 eV."}}, "run_times": {"this_property": ["Our DFT code, r²SCAN single point (8 atoms, 60 k-points): 9 s on 4 vCPUs (AMD EPYC).", "Our DFT code, HSE06 single point with band energies (8 atoms, 60 k-points, bands at 4 k-points): 75 s on 16 vCPUs (AMD EPYC).", "Our DFT code, r²SCAN single point with band energies (8 atoms, 128 k-points, bands at 4 k-points): 7 s on 4 vCPUs (AMD EPYC).", "Our DFT code, r²SCAN DFPT Γ-point phonons, permittivity and Born charges with their ground state (8 atoms, 96 k-points, further k-points of its own for the field's response): 49 s on 16 vCPUs (AMD EPYC).", "pydefect, finite-size charge corrections, 57 runs: 2 to 3 s each on 4 vCPUs (AMD EPYC), summing to 2.0 min.", "Its runs, timed or not, include those on the perfect crystal, and the semilocal search for the defect's structures."]}}